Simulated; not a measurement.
{"formula": "Ba3Nb2O8", "space_group": "R-3m", "property": "surface energy and band edges", "of": {"face": "(0 1 -1 5)", "termination": "O, with 2 O at 0.21 Å beneath it as cut"}, "method": {"name": "r²SCAN on a slab, with HSE06 for the band edges that are marked so", "program": "dft", "known_error": "In our tests on ten faces, ionisation energies were on average 0.4 eV off in HSE06 and 0.8 in r²SCAN, and up to 1.1 and 1.7 too low (MgO), and seven faces' affinities 0.3 and 0.4 eV off on average, and up to 0.9 and 1.2; the surface energy is untested."}, "notes": ["The band edges are the crystal's own, and leave out the face's states in the gap.", "The slab is bare and stoichiometric. A learned potential (PET-OMat) chose its cut and starting positions, from which r²SCAN relaxed it, with its middle held. A reconstruction may have been missed.", "The remaining notes are on the crystal's structure and ground state.", "In a wide-gap oxide of Ti, V, Nb, Ta, Mo or W, the gap in r²SCAN is typically 0 to 15% below the measured edge of absorption, by our tests."], "caution": "Some of these results are doubtful; see the notes after them.", "structure": {"cell": {"a": 6.062, "c": 21.362}, "sites": [["Ba", "3a", 0, 0, 0], ["Ba", "6c", 0, 0, 0.1993], ["Nb", "6c", 0, 0, 0.4056], ["O", "6c", 0, 0, 0.3196], ["O", "18h", 0.1663, 0.8337, 0.5655]], "relaxed_in": "r²SCAN", "starting_structure": "a measured one from the Crystallography Open Database", "slab": {"atoms": 78, "thickness_A": 19.9, "surface_cell": {"a": 6.06, "b": 11.68, "gamma": 75.0}}}, "values": {"surface_energy_J_per_m2": 0.6, "ionisation_energy_eV": 6.47, "electron_affinity_eV": 1.2, "ionisation_energy_hse06_eV": 7.2, "electron_affinity_hse06_eV": 1.06, "gap_at_face_eV": 4.74, "filled_surface_states_above_valence_top_eV": 0.25, "empty_surface_states_below_conduction_bottom_eV": 0.27, "tensile_surface_stress_averaged_over_directions_N_per_m": 0.7, "outer_atoms_move_out_from_slab_middle_A": {"O": -0.14}}, "ground_state": {"method": "r²SCAN", "program": "dft", "energy_above_hull_meV_per_atom": 24, "magnetic_order": "none"}, "notes_on_the_results": {"notes": ["The lowest of the face's empty states lies only 1.47 eV under the vacuum level, and so may reach well outside the face.", "The cut breaks 17.5 Ba–O (2.57 to 3.11 Å) bonds per nm², besides 2.9 Ba–O (3.51 Å) contacts, for the two new faces together."]}, "run_times": {"this_property": ["The learned potential PET-OMat, first guess at the structure, which DFT may not use (13 atoms): 13 s on 4 vCPUs (Intel Xeon).", "The learned potential PET-OMat, screening and relaxations of candidate slabs, 3 runs (at most 128 atoms): from 4.0 min (1 face) to 16 min (14 faces) on 16 vCPUs (AMD EPYC), summing to 24 min.", "r²SCAN relaxation in a fixed cell, 6 runs (cell with vacuum): from 22 s (26 atoms, 9 k-points, 4 steps) to 25 min (104 atoms, 6 k-points, 9 steps) on 16 vCPUs, summing to 50 min.", "r²SCAN single point, 6 runs (cell with vacuum): from 29 s (52 atoms, 4 k-points) to 3.0 min (104 atoms, 6 k-points) on 16 vCPUs, summing to 7.9 min.", "r²SCAN single point, 6 runs: from 6 s (13 atoms, 4×4×4 k-mesh) to 31 s (39 atoms, 16 k-points, cell with vacuum) on 4 vCPUs (AMD EPYC), summing to 90 s.", "r²SCAN single point with band energies, 3 runs (cell with vacuum): from 20 s (39 atoms, 16 k-points, bands at 7 k-points) to 6.3 min (104 atoms, 6 k-points, bands at 17 k-points) on 16 vCPUs (AMD EPYC), summing to 9.8 min.", "r²SCAN single point with band energies, 2 runs (13 atoms, bands at 1 k-point): 7 s (25 k-points) and 7 s (36 k-points) on 4 vCPUs (AMD EPYC).", "HSE06 single point with band energies (13 atoms, 25 k-points, bands at 5 k-points): 66 s on 16 vCPUs (Intel Xeon).", "HSE06 single point, 2 runs (4 k-points, cell with vacuum): 62 s (26 atoms) and 18 min (52 atoms) on 16 vCPUs (AMD EPYC).", "HSE06 single point (78 atoms, 4 k-points, cell with vacuum): 98 min on 32 vCPUs (AMD EPYC).", "Together these used 82 vCPU-hours.", "These runs were for 3 cuts of its faces together."]}}